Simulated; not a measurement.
{"material": "amorphous SiO₂/largely crystalline HfO₂ with an oxide layer of 75% In and 25% La", "family": "dipole layers between amorphous silica and largely crystalline hafnia", "design": {"dopant": "La", "codopant": "In", "share": 75}, "added_cations_1e14_per_cm2": {"In": 5.44, "La": 1.81}, "method": "Learned potentials made this structure. NEP89 quenched the two films, and PET-MAD relaxed them, and then, with every mass set to 25 u, melted the middle of the stack at 5000 K, held it at 3200 K for 4.5 ps, cooled it to 1400 K in 9 ps and then to 100 K, and relaxed it. r²SCAN at 500 eV (PAW, Γ point, dipole correction) then relaxed it for up to 12 steps, towards 0.12 eV/Å. Atoms tagged 0 stayed where the potentials put them, and those tagged 2 moved as one body. The undoped stacks' and crystalline oxides' values were calculated beforehand in the DFT code, with the same PAW files. A threshold shift is the vacuum step of a blank, which is the same stack with a layer of HfO₂, less this stack's.", "check_against_measurements": "This method missed its check: for six elements, differences between mean shifts were 0.32 V off, where 0.25 was allowed and predicting no change gives 0.44. That supports a large change's direction, and not its size. The other quantities are unchecked. No measured shift was compared for In.", "limits": "There is no silicon channel, gate metal or fixed charge, and the layer was put at the interface by hand. The potentials have no explicit long-range electrostatics. PET-MAD's energies favour large dipoles more than r²SCAN's do, so it probably exaggerates differences between layers. The slab's free faces can set its gap. The melt's height is fixed by an assumed volume for each oxide, which the added thickness mostly repeats.", "note": "This is one small glass. Its step scatters from glass to glass by 0.6 to 1.2 V, depending on the layer, so only the mean of many is a prediction. A state's shares are as the DFT code divides it among the atoms, and another division would give other shares.", "zero_of_the_shifts": "The blank only adds HfO₂ to HfO₂, which should shift nothing, yet its vacuum step lies 0.26 ± 0.05 V from that of the stack with no layer, for an unknown cause. So the zero of these shifts is unsure by about that much, and those from the blank were mostly more negative than the measured ones. This layer's mean shift is negative from the blank and positive from the stack with no layer, so the calculation doesn't show which way it moves a threshold.", "threshold_shift_of_all_cells_V": {"mean": -0.252, "standard_error": 0.069, "cells": 127, "mean_from_the_stack_with_no_layer": 0.016}, "r2SCAN": {"vacuum_step_hafnia_less_silica_eV": -1.517, "slab_gap_eV": 2.853, "highest_filled_state_shares": {"O": 0.95, "Si": 0.0, "Hf": 0.01, "In": 0.03, "La": 0.0}, "lowest_empty_state_shares": {"O": 0.56, "Si": 0.01, "Hf": 0.04, "In": 0.36, "La": 0.02}, "threshold_shift_V": -0.407, "largest_force_left_eV_per_angstrom": 0.059, "dopants": {"In": {"effective_coordination_number": 4.66, "oxygen_bond_angstrom": 2.118, "share_of_its_oxygens_on_Si": 0.18, "share_of_its_oxygens_on_Hf": 0.77}, "La": {"effective_coordination_number": 4.73, "oxygen_bond_angstrom": 2.4, "share_of_its_oxygens_on_Si": 0.12, "share_of_its_oxygens_on_Hf": 0.62}}, "Si_O_Si_bridges": 45, "oxygens_on_one_Si": 6, "O_O_bonds": 0}, "structure_from_the_learned_potentials": {"cell_angstrom": [10.5, 10.5, 29.0], "elements": "O O O O O Si O Si O O O O Si O Si O Si O Si O O O O Si O Si Si Si O Si O O O Si O Si Si O Si Si O O Si O O Si O Si O O O O O O O Si Si O O O O Si O O O O O O Si O O Si O O O O Hf O Hf Hf Hf Hf O O O O O O O Hf O O O O O O Hf O Hf Hf O O O O O O Hf O O O O Hf O Hf O O O Hf O Hf O O O O Hf O O O O O Hf Hf Hf O O Hf Hf O O Hf O Hf Hf Hf O O O In In La La In In In O O O In O O O O O O", "tags": "11101000101010011001111111101001000111111101001000110011101000000100001011211122222121222121112122121111212211212121222222112212221211111211211211111111111111111111", "positions_angstrom": [[4.286, 1.568, 10.639], [2.568, 7.764, 9.953], [5.909, 5.8, 11.472], [7.817, 4.798, 7.997], [0.532, 9.958, 14.045], [1.522, 1.25, 6.246], [5.402, 3.393, 7.74], [4.64, 0.647, 6.378], [5.984, 10.402, 12.725], [2.52, 8.545, 5.426], [4.132, 4.661, 9.772], [1.077, 5.396, 6.727], [4.424, 0.352, 9.519], [9.558, 6.74, 7.958], [8.636, 4.002, 6.841], [9.594, 0.945, 9.455], [2.105, 7.09, 11.341], [3.071, 0.876, 6.132], [10.462, 2.067, 8.6], [4.456, 8.277, 12.704], [1.827, 8.074, 12.618], [7.594, 6.781, 9.703], [3.394, 4.898, 14.93], [9.914, 5.492, 11.414], [10.29, 1.687, 11.914], [1.272, 9.612, 12.601], [5.494, 9.121, 11.854], [1.106, 8.886, 6.144], [8.58, 6.185, 12.072], [4.436, 5.568, 5.745], [0.708, 10.421, 5.684], [0.675, 2.937, 9.802], [4.964, 9.688, 5.744], [10.241, 6.297, 6.539], [1.336, 2.779, 5.641], [7.554, 10.419, 13.133], [4.484, 5.084, 11.286], [8.356, 10.463, 11.677], [3.792, 2.318, 12.02], [9.721, 0.441, 11.017], [3.205, 5.968, 11.813], [9.424, 4.935, 9.983], [2.011, 4.146, 6.273], [0.344, 9.77, 11.266], [1.316, 8.785, 7.77], [4.153, 4.334, 8.225], [2.243, 2.788, 11.891], [5.995, 3.208, 6.216], [0.04, 7.7, 5.761], [4.352, 5.691, 7.366], [0.625, 6.494, 11.108], [5.998, 2.82, 16.558], [7.597, 3.036, 6.11], [9.241, 5.176, 5.872], [2.933, 10.264, 9.246], [0.715, 2.919, 11.422], [7.225, 6.724, 11.276], [9.753, 3.099, 7.582], [6.848, 8.193, 11.725], [5.626, 4.54, 5.351], [3.855, 8.33, 7.665], [4.02, 8.399, 6.036], [4.667, 7.1, 5.299], [5.421, 1.825, 5.612], [1.115, 1.322, 7.791], [5.198, 9.662, 10.32], [2.792, 3.655, 7.626], [5.012, 0.698, 7.962], [2.661, 8.774, 8.688], [3.067, 4.83, 5.231], [4.641, 3.719, 12.127], [8.626, 5.834, 8.927], [4.227, 0.291, 18.005], [7.477, 0.664, 18.182], [2.337, 2.086, 23.767], [1.953, 7.225, 15.945], [4.023, 9.484, 19.639], [4.045, 8.203, 18.012], [7.586, 8.484, 23.34], [2.335, 5.898, 22.245], [0.586, 8.485, 23.343], [0.587, 3.234, 23.343], [7.587, 7.011, 21.952], [9.311, 8.413, 19.851], [0.586, 9.736, 21.758], [0.652, 0.516, 18.368], [0.587, 1.762, 21.953], [5.837, 7.339, 23.767], [0.587, 4.485, 21.76], [5.724, 7.136, 18.145], [9.334, 9.778, 23.714], [5.887, 5.728, 20.042], [2.332, 5.236, 20.029], [0.491, 5.636, 17.983], [9.335, 2.086, 23.766], [9.151, 2.836, 16.492], [4.087, 8.484, 23.344], [7.585, 1.761, 21.952], [5.662, 1.642, 18.38], [5.836, 5.897, 22.245], [4.152, 5.614, 17.99], [6.126, 3.234, 19.509], [7.663, 5.507, 17.913], [5.813, 8.444, 19.799], [2.336, 7.337, 23.769], [9.367, 5.7, 20.054], [5.835, 0.648, 22.242], [9.336, 7.337, 23.768], [5.787, 0.466, 20.118], [0.493, 8.305, 18.023], [4.084, 4.484, 21.762], [0.615, 9.516, 19.708], [7.586, 9.735, 21.757], [2.242, 1.025, 14.569], [4.084, 9.734, 21.759], [2.494, 0.148, 12.712], [2.334, 9.779, 23.717], [2.335, 0.649, 22.243], [0.586, 7.012, 21.954], [9.336, 0.649, 22.241], [5.836, 2.088, 23.767], [5.835, 4.529, 23.719], [9.601, 0.082, 16.475], [9.189, 3.192, 19.296], [7.586, 3.233, 23.343], [4.086, 1.762, 21.954], [7.57, 8.17, 18.07], [4.086, 7.01, 21.956], [7.584, 4.484, 21.76], [2.333, 4.528, 23.72], [7.652, 4.483, 19.684], [9.336, 5.898, 22.244], [7.562, 9.579, 19.622], [2.111, 10.434, 16.213], [2.954, 2.361, 16.11], [2.444, 1.338, 17.896], [4.225, 4.444, 19.589], [9.336, 4.527, 23.716], [2.291, 8.31, 19.871], [9.38, 1.419, 18.1], [5.836, 9.779, 23.716], [0.494, 4.358, 19.53], [9.308, 7.093, 18.243], [4.086, 3.233, 23.344], [3.992, 1.892, 13.627], [7.994, 9.18, 14.08], [7.811, 1.346, 13.859], [7.619, 4.174, 16.198], [7.62, 7.442, 15.113], [1.378, 4.288, 15.994], [3.912, 7.184, 14.674], [0.443, 8.915, 15.981], [9.502, 1.344, 14.884], [2.302, 7.03, 18.094], [3.803, 2.689, 18.767], [1.179, 3.052, 18.136], [9.277, 0.435, 20.062], [4.617, 3.298, 15.11], [0.061, 4.223, 12.18], [5.776, 7.435, 16.114], [7.104, 5.413, 14.729], [0.785, 2.359, 14.605], [9.408, 7.322, 16.161], [2.438, 0.4, 20.057]]}, "structure_after_r2SCAN": {"cell_angstrom": [10.5, 10.5, 29.0], "elements": "O O O O O Si O Si O O O O Si O Si O Si O Si O O O O Si O Si Si Si O Si O O O Si O Si Si O Si Si O O Si O O Si O Si O O O O O O O Si Si O O O O Si O O O O O O Si O O Si O O O O Hf O Hf Hf Hf Hf O O O O O O O Hf O O O O O O Hf O Hf Hf O O O O O O Hf O O O O Hf O Hf O O O Hf O Hf O O O O Hf O O O O O Hf Hf Hf O O Hf Hf O O Hf O Hf Hf Hf O O O In In La La In In In O O O In O O O O O O", "tags": "11101000101010011001111111101001000111111101001000110011101000000100001011211122222121222121112122121111212211212121222222112212221211111211211211111111111111111111", "positions_angstrom": [[4.359, 1.634, 10.505], [2.602, 7.729, 9.908], [5.965, 5.846, 11.47], [7.817, 4.798, 7.997], [0.674, 10.116, 13.832], [1.522, 1.25, 6.246], [5.402, 3.393, 7.74], [4.64, 0.647, 6.378], [6.021, 10.467, 12.665], [2.52, 8.545, 5.426], [4.161, 4.694, 9.763], [1.077, 5.396, 6.727], [4.461, 0.35, 9.483], [9.558, 6.74, 7.958], [8.636, 4.002, 6.841], [9.563, 0.97, 9.4], [2.168, 7.096, 11.316], [3.071, 0.876, 6.132], [10.462, 2.067, 8.6], [4.462, 8.358, 12.531], [1.863, 8.146, 12.518], [7.608, 6.8, 9.696], [3.57, 5.022, 14.67], [9.967, 5.496, 11.382], [10.366, 1.664, 11.865], [1.371, 9.695, 12.402], [5.574, 9.181, 11.781], [1.106, 8.886, 6.144], [8.675, 6.262, 12.022], [4.436, 5.568, 5.745], [0.708, 10.421, 5.684], [0.689, 2.946, 9.778], [4.964, 9.688, 5.744], [10.241, 6.297, 6.539], [1.336, 2.779, 5.641], [7.591, 10.614, 13.026], [4.546, 5.129, 11.262], [8.345, 10.556, 11.556], [3.867, 2.342, 11.883], [9.744, 0.455, 10.935], [3.275, 6.0, 11.803], [9.444, 4.94, 9.966], [2.011, 4.146, 6.273], [0.357, 9.774, 11.119], [1.316, 8.785, 7.77], [4.153, 4.334, 8.225], [2.325, 2.866, 11.791], [5.995, 3.208, 6.216], [0.04, 7.7, 5.761], [4.352, 5.691, 7.366], [0.716, 6.443, 11.09], [6.211, 3.042, 16.215], [7.597, 3.036, 6.11], [9.241, 5.176, 5.872], [2.964, 10.244, 9.279], [0.77, 2.927, 11.392], [7.285, 6.766, 11.276], [9.753, 3.099, 7.582], [6.925, 8.23, 11.765], [5.626, 4.54, 5.351], [3.855, 8.33, 7.665], [4.02, 8.399, 6.036], [4.667, 7.1, 5.299], [5.421, 1.825, 5.612], [1.115, 1.322, 7.791], [5.32, 9.704, 10.245], [2.792, 3.655, 7.626], [5.012, 0.698, 7.962], [2.661, 8.774, 8.688], [3.067, 4.83, 5.231], [4.728, 3.742, 12.063], [8.626, 5.834, 8.927], [4.5, 0.523, 17.655], [7.747, 0.954, 17.85], [2.612, 2.393, 23.414], [2.157, 7.362, 15.73], [4.298, 9.743, 19.303], [4.296, 8.398, 17.723], [7.861, 8.79, 22.987], [2.61, 6.204, 21.892], [0.861, 8.792, 22.99], [0.862, 3.54, 22.989], [7.862, 7.317, 21.599], [9.552, 8.689, 19.538], [0.86, 10.042, 21.405], [0.906, 0.733, 18.056], [0.862, 2.069, 21.599], [6.112, 7.645, 23.413], [0.862, 4.792, 21.406], [6.005, 7.371, 17.871], [9.609, 10.084, 23.36], [6.157, 6.005, 19.707], [2.598, 5.554, 19.629], [0.674, 5.816, 17.638], [9.61, 2.393, 23.413], [9.376, 3.102, 16.176], [4.362, 8.79, 22.99], [7.86, 2.068, 21.599], [5.918, 1.895, 18.019], [6.11, 6.204, 21.891], [4.482, 5.816, 17.635], [6.385, 3.51, 19.126], [7.898, 5.763, 17.585], [6.086, 8.724, 19.485], [2.611, 7.644, 23.415], [9.616, 5.978, 19.722], [6.11, 0.955, 21.888], [9.611, 7.643, 23.414], [6.053, 0.75, 19.772], [0.754, 8.481, 17.763], [4.359, 4.79, 21.408], [0.862, 9.755, 19.386], [7.86, 10.041, 21.403], [2.367, 1.131, 14.326], [4.359, 10.04, 21.406], [2.584, 0.244, 12.417], [2.608, 10.085, 23.363], [2.61, 0.955, 21.89], [0.861, 7.318, 21.6], [9.611, 0.956, 21.888], [6.111, 2.394, 23.414], [6.11, 4.836, 23.365], [9.852, 0.341, 16.191], [9.441, 3.462, 18.982], [7.861, 3.54, 22.99], [4.361, 2.068, 21.6], [7.829, 8.441, 17.748], [4.361, 7.317, 21.603], [7.859, 4.791, 21.406], [2.608, 4.835, 23.366], [7.914, 4.735, 19.349], [9.611, 6.204, 21.89], [7.822, 9.87, 19.278], [2.344, 10.548, 15.96], [3.114, 2.523, 15.806], [2.697, 1.554, 17.61], [4.512, 4.685, 19.236], [9.61, 4.834, 23.362], [2.563, 8.595, 19.579], [9.662, 1.687, 17.771], [6.111, 10.086, 23.362], [0.732, 4.601, 19.195], [9.54, 7.333, 17.948], [4.361, 3.54, 22.99], [4.137, 1.872, 13.446], [8.157, 9.468, 14.0], [7.838, 1.588, 13.651], [7.815, 4.405, 15.884], [7.865, 7.643, 14.853], [1.521, 4.46, 15.682], [4.116, 7.305, 14.57], [0.663, 9.102, 15.735], [9.607, 1.549, 14.569], [2.556, 7.208, 17.859], [4.055, 2.936, 18.432], [1.396, 3.253, 17.846], [9.541, 0.717, 19.726], [4.776, 3.406, 14.792], [0.071, 4.206, 12.152], [6.043, 7.614, 15.847], [7.413, 5.646, 14.399], [0.933, 2.493, 14.35], [9.663, 7.54, 15.868], [2.723, 0.69, 19.71]]}, "run_times": ["melt and quench of 2 cells with the learned potential PET-MAD, 64 runs (164 atoms): 2,007 to 5,425 s each on 4 vCPUs (AMD EPYC, Intel Xeon).", "r²SCAN relaxation, 127 runs (164 atoms): 134 to 1,088 s each on 16 vCPUs (AMD EPYC, Intel Xeon).", "HSE06 single point, 4 runs (164 atoms): 428 to 749 s each on 16 vCPUs (AMD EPYC)."]}